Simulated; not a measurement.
{"formula": "C14H8MnN8", "space_group": "C2/c", "property": "magnetocrystalline anisotropy and orbital moments", "method": {"name": "r²SCAN with spin–orbit coupling, in the projected form, by second variation", "program": "dft", "known_error": "On insulators with first-row d³ or high-spin d⁵ ions in our tests, it missed the measured anisotropy by up to 0.35 meV per magnetic atom. On eight of those in the DFT code, second variation missed by up to 0.13 meV, which was half of that crystal's measured value, and gave the wrong sign for one with a tiny anisotropy. r²SCAN has no unique form for spins that can tilt. On 60 random magnets with small cells, in the DFT code but with older PAW data and coarser k-meshes, the spin–orbit part in its multicollinear form, which we trust less, differed from the projected form's by a median of 21%, and had the other sign for 6. In the projected form, second variation came within 10% of self-consistent runs for 56 of the 58 of those that had both."}, "notes": ["These values belong to the calculated collinear order, which may well not be the real one, and another order would have others.", "The anisotropy is for 0 K, and includes the dipolar energy.", "The remaining notes are on the crystal's structure and ground state.", "Without a U, the gap in r²SCAN+rVV10 of a compound with moments on an open d shell can be several times too narrow.", "r²SCAN+rVV10 can choose the wrong magnetic order, or give one to a crystal that really has none."], "caution": "Some of these results are doubtful; see the notes after them.", "structure": {"cell": {"a": 6.651, "b": 17.152, "c": 12.36, "beta": 89}, "sites": [["Mn", "4e", 0, 0.1266, 0.25], ["C", "8f", 0.0578, 0.2069, 0.6036], ["C", "8f", 0.0935, 0.303, 0.2814], ["C", "8f", 0.1347, 0.134, 0.6286], ["C", "8f", 0.1624, 0.2721, 0.6377], ["C", "8f", 0.1906, 0.3712, 0.3124], ["C", "8f", 0.2471, 0.5001, 0.1038], ["C", "8f", 0.2329, 0.4125, 0.965], ["N", "8f", 0.1636, 0.4439, 0.0526], ["N", "8f", 0.1668, 0.2325, 0.3077], ["N", "8f", 0.2173, 0.1215, 0.1132], ["N", "8f", 0.1897, 0.0498, 0.3415], ["H", "8f", 0.0791, 0.2137, 0.9415], ["H", "8f", 0.0598, 0.0811, 0.6038], ["H", "8f", 0.1091, 0.3305, 0.6209], ["H", "8f", 0.1317, 0.4278, 0.2916]], "relaxed_in": "r²SCAN+rVV10", "starting_structure": "a measured one from the Crystallography Open Database"}, "values": {"anisotropy_constant_MJ_per_m3": 0.012, "anisotropy_energy_meV_per_magnetic_atom": 0.026, "easy_axis": "[1 0 0.01]", "hard_axis": "[−0.07 0 1]", "direction_is_clear_of_the_known_error": false}, "ground_state": {"method": "r²SCAN+rVV10", "program": "dft", "energy_above_hull_meV_per_atom": 252, "magnetic_order": "antiferromagnetic"}, "notes_on_the_results": {"notes": ["In the calculated order, spins are parallel out to 6.65 Å, and opposed in all of the Mn–Mn pairs at 7.55 Å and in all at 8.15 Å. The real crystal's pattern can be another.", "Spin–orbit coupling is added to the collinear state by second variation. In r²SCAN the spin moments within atomic spheres are Mn ±4.16 μB. Without spin–orbit coupling, and on a rough k-mesh, the gap is about 1.6 eV.", "The easiest direction comes out as [1 0 0.01]. Spins along b cost 0.0257 meV per magnetic atom more, and along [−0.07 0 1], the hardest, 0.0474. The barrier between the first two is K = 0.0117 MJ/m³. K is less than semilocal functionals usually miss by in an insulator, so which direction is easier isn't settled.", "In meV per magnetic atom, the energy along b less that along [1 0 0.01] is made of +0.0160 from spin–orbit coupling in second variation and +0.0097 from the dipolar fields between the atoms (without a sample's shape). Half the change in each element's spin–orbit energy is Mn +0.0171, C −0.0018, N +0.0008, H +0.0000. That splits what two elements cause together equally between them, and would add up to the first part if second order were exact.", "Orbital moments projected on orthogonalised (Löwdin) atomic orbitals are all under 0.002 μB.", "The dipolar part is summed over the spin density of the run without spin–orbit coupling. It leaves out each atom's field on itself, taking an atom to be all the points that lie nearest to it. With touching spheres as the atoms, it would be +0.0084 meV per magnetic atom, in place of +0.0097.", "In its projected form, r²SCAN sees the spin density only along the direction that is being tested, so a tilt of the spins away from that direction has no exchange field.", "The finest k-mesh has 160 points, with a smearing of 0.05 eV. The directions are compared by their free energies at that smearing. The PAW data and the cutoff, of 561 eV, are the defaults of the DFT code.", "The remaining notes are on the crystal's structure and ground state.", "The crystal's relaxation moved far from the starting structure.", "Its volume ends 7% smaller than in the measured structure from which it began. The calculation leaves out thermal and zero-point expansion."]}, "run_times": {"this_property": ["r²SCAN single point (62 atoms, 20 k-points, spin-polarised): 81 s on 8 vCPUs (Intel Xeon).", "NumPy and SciPy, dipolar sum over the spin density: 86 s on 8 vCPUs (Intel Xeon).", "r²SCAN single point with force-theorem magnetic anisotropy, continued from the converged state, 2 runs (62 atoms, 20 k-points, spin-polarised): 3.4 min and 9.5 min (160-point k-mesh for the non-self-consistent bands) on 8 vCPUs (Intel Xeon).", "Together these used 2.1 vCPU-hours."]}}